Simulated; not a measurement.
{"formula": "VNiAs", "space_group": "P-62m", "property": "magnetic moments under pressure", "method": {"name": "r²SCAN, from cells of slightly less and more volume with the shape and atoms relaxed, at 0 K", "program": "dft", "known_error": "In our tests of r²SCAN on three strongly magnetic metals, the net moment's fall with pressure was within 12% of the measured one in two of them, but three times too small in YFe₂, and in 29 crystals whose d ln m/d ln V was 1 or more, another meta-GGA found no magnetic order in half, and typically differed by a factor of two in the rest."}, "notes": ["r²SCAN can give V, Cr or Mn moments that are too large, or that the real metal lacks, and may then make it far too soft. In one test, on ten metals in which a third or more of the atoms were of those elements and had at least 1 μB, three bulk moduli were 24 to 43% below the measured ones, and the rest within 18%.", "The remaining notes are on the crystal's structure and ground state.", "r²SCAN can give a metal moments that are too large, or that the real one lacks, and can choose the wrong order.", "r²SCAN's large moments on V made several metals' volumes over 5% too large in our tests."], "caution": "The crystal's structure or ground state is in some doubt; see the notes after the results.", "values": {"log_moment_slope_with_log_volume": 1.55, "hydrostatic_bulk_modulus_GPa": 156}, "structure": {"cell": {"a": 6.084, "c": 3.717}, "sites": [["V", "3f", 0.4143, 0, 0], ["Ni", "3g", 0.7484, 0, 0.5], ["As", "1a", 0, 0, 0], ["As", "2d", "1/3", "2/3", 0.5]], "relaxed_in": "r²SCAN", "starting_structure": "a calculated one from the Open Quantum Materials Database"}, "ground_state": {"method": "r²SCAN", "program": "dft", "energy_above_hull_meV_per_atom": 11, "magnetic_order": "antiferromagnetic"}, "notes_on_the_results": {"notes": ["With 2% less and more volume (steps of 0.02 in ln V), and the shape and atoms relaxed, in the same magnetic order, the pressure changes by +3.26 and −2.96 GPa, which is a bulk modulus of 156 GPa. Each 1% of volume changes a by 0.33% and c by 0.34%.", "The integral of the spin density's size, which is 0.76 μB per atom, changes by −3.17% when squeezed and by +3.04% when stretched, so d ln m/d ln V is 1.55.", "The remaining notes are on the crystal's structure and ground state.", "The crystal lies 11 meV per atom above another structure of this formula, one from the Materials Project in space group Pnma.", "A non-collinear magnetic order, of which none was calculated, is likely to be lower.", "In its magnetic order, a distortion shifts atoms by up to 0.03 Å, which is averaged out in the structure that is given."]}, "run_times": {"this_property": ["r²SCAN relaxation in a fixed cell, 6 runs (18 atoms, 384 k-points, spin-polarised): from 59 s (2 steps) to 4.0 min (4 steps) on 16 vCPUs, summing to 14 min."]}}